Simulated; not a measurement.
{"formula": "Cs2CdBr4", "space_group": "Pnma", "property": "lattice thermal conductivity", "of": {"temperature_K": 300}, "method": {"name": "the phonons' Boltzmann equation with three-phonon, four-phonon and isotope scattering, and wave-like tunnelling between branches, on forces from r²SCAN+rVV10", "program": "The DFT code, phono3py 4.13 and FourPhonon 1.3, with our own scripts for the force constants", "known_error": "In our tests near 300 K, some in PBEsol, crystals that were too anharmonic for this method or had imaginary modes came out at 0.3 to 4 times the measured value."}, "notes": ["An element's sites are numbered in the order in which the structure lists them.", "Wavevectors q are in the reciprocal axes of the conventional cell.", "The remaining notes are on the crystal's structure and ground state.", "A real form can lie above another if it is made at high pressure or temperature. DFT can also misrank two forms, as r²SCAN puts rutile above anatase, and hcp Co above bcc.", "The gap of a halide in r²SCAN+rVV10 is typically 25 to 35% too narrow, by our tests."], "caution": "Some of these results are doubtful; see the notes after them.", "values": {"conductivity_W_per_m_K": null}, "structure": {"cell": {"a": 10.259, "b": 7.8, "c": 13.747}, "sites": [["Cs", "4c", 0.021, 0.25, 0.1688], ["Cs", "4c", 0.3808, 0.25, 0.9138], ["Cd", "4c", 0.2778, 0.25, 0.5768], ["Br", "4c", 0.0279, 0.25, 0.9022], ["Br", "4c", 0.1809, 0.25, 0.4017], ["Br", "8d", 0.1711, 0.5159, 0.6557]], "relaxed_in": "r²SCAN+rVV10", "starting_structure": "a measured one from the Crystallography Open Database"}, "ground_state": {"method": "r²SCAN+rVV10", "program": "dft", "energy_above_hull_meV_per_atom": 23, "magnetic_order": "none"}, "notes_on_the_results": {"notes": ["The conductivity isn't settled, since in displacements as large as thermal motion's at 300 K the cubic forces are 31.9% of the harmonic ones, and we trust force constants of the lattice at rest only up to 30%. The fitted force constants give no imaginary phonon.", "Its phonons' widths are on average 46.1% of their frequencies, counting none as over 100%, where we trust this perturbation theory only up to 8%. Without four-phonon scattering, whose calculated rates are unsure once they are so high, the mean width would be 27.5%. The solution itself came to 0.14 W/(m K), as a mean over directions. That and the figures below may be far off, and count as no values. In our tests, crystals that were too anharmonic mostly came out at 0.4 to 0.9 times their measured conductivities, but CuI at 4 times. The force constants were fitted to the forces in 50 randomly displaced supercells, with Born charges found by perturbation theory with r²SCAN.", "By direction, the solution came to 0.16 W/(m K) along a, 0.13 along b and 0.14 along c.", "The heat capacity is 1.04 MJ/(m³ K). In displacements as large as classical thermal motion's, the cubic forces are 32% of the harmonic ones. The strongest bonds set that figure, which says little of a loosely held atom. Over all the modes, most of which carry little heat, the phonons' widths are on average 46.1% of their frequencies, and would be 27.5% without four-phonon scattering. Four-phonon collisions make 44% of the scattering of those that carry the heat.", "Half of the heat is carried by phonons below 34 cm⁻¹, and nine tenths below 186, in a spectrum that reaches 209 and whose widest gap runs from 100 to 169. Half is carried by free paths of over 0.25 nm, in modes that hold 4.5% of the heat capacity. Half is carried by phonons that are faster than 0.65 km/s, and half by those that live longer than 0.44 ps. These medians follow whichever modes still carry the heat, so more scattering can raise them.", "By frequency, in steps of 20 cm⁻¹ from zero, the shares of the heat are 39, 15, 13, 12, 9, 0, 0, 0, 0 and 10%, with 2% above 200. By branch, counted from the lowest at each wavevector, the first 6 carry 5, 23, 5, 2, 2 and 3%, and the other 78 together 61%.", "These are the 8 modes with the largest shares of the heat on this mesh of 175 wavevectors, each with its number of equivalent wavevectors, its frequency, speed and lifetime, and their joint share: branch 2 at q = (0, 0, 1/5), ×2, 5 cm⁻¹, 1.0 km/s, 31 ps, 11.4%; branch 2 at q = (1/5, 0, 0), ×2, 7 cm⁻¹, 1.0 km/s, 4.8 ps, 2.6%; branch 2 at q = (1/5, 0, 1/5), ×4, 9 cm⁻¹, 1.1 km/s, 2.3 ps, 2.2%; branch 2 at q = (0, 1/7, 1/5), ×4, 8 cm⁻¹, 0.97 km/s, 2.3 ps, 1.7%; branch 2 at q = (0, 0, 2/5), ×2, 10 cm⁻¹, 0.89 km/s, 6.9 ps, 1.6%; branch 1 at q = (0, 1/7, 1/5), ×4, 7 cm⁻¹, 0.97 km/s, 2.2 ps, 1.6%; branch 3 at q = (0, 1/7, 0), ×2, 13 cm⁻¹, 2.0 km/s, 0.77 ps, 1.5%; branch 2 at q = (0, 1/7, 0), ×2, 5 cm⁻¹, 1.1 km/s, 2.3 ps, 1.3%. The modes nearest Γ also stand for the longer waves that the mesh misses, so their shares, and those of the lowest frequencies, depend on the mesh. The four-phonon rates are sampled at random, so the lifetime and share of a mode that is scattered mostly that way can be far off.", "It would be 16% higher without four-phonon scattering, the same with one isotope of each element, and the same by relaxation times, which treat every collision as resisting the flow. Tunnelling between modes gives 87% of it, or 0.12 W/(m K), which is left out of the shares of the heat above. In grains of 100 nm, whose walls scatter every phonon, it is 0.14 W/(m K), or 100% as much. That includes 0.12 W/(m K) of tunnelling, which was calculated again with the walls' scattering added to the modes' widths. Of the heat in those grains, tunnelling aside, half is carried below 37 cm⁻¹ and nine tenths below 186, and the lowest three branches carry 30%. With tunnelling, the conductivity within such a grain is 0.16 W/(m K) along a, 0.13 along b and 0.14 along c. Tunnelling isn't calculated again for the mean values without four-phonon scattering and with one isotope of each element, but is held at 0.12 W/(m K).", "By the fitted force constants, the lowest optical mode at Γ is 13 cm⁻¹, with 93% of its kinetic energy on Br (61% on Br3 and 32% on Br2); and the lowest mode of the waves that double the cell, at q = (0, 0, 1/2), is 9 cm⁻¹, moving the atoms mostly along b, with 48% of its kinetic energy on Br (32% on Br3 and 12% on Br2), 38% on Cs (22% on Cs2 and 16% on Cs1) and 14% on Cd. Under 40 cm⁻¹ the fit can be off by tens of cm⁻¹, and can hide a weak instability. A mode can be low because its atoms are heavy, so these shares needn't show which atom is held most loosely.", "At 300 K its phonons are strongly damped. Heat then also shifts their frequencies, which is left out, and can change the value by a third or more.", "In its harmonic spectrum, by frozen waves, a mode at Γ or on the zone's boundary is too soft, beside the calculation's noise, to be sure of its frequency or that it's real.", "The remaining notes are on the crystal's structure and ground state.", "Another structure of this formula, one built by analogy with a form of Cs₂CdCl₄, in space group I4/mmm, lies 17 meV per atom below the crystal."]}, "run_times": {"this_property": ["Drawing of randomly displaced supercells: 2 s on 4 vCPUs (AMD EPYC).", "r²SCAN+rVV10 single point, 54 runs: from 9 s (112 atoms, 1 k-point) to 41 s (140 atoms, 2 k-points) on 16 vCPUs (AMD EPYC), summing to 19 min.", "r²SCAN DFPT permittivity and Born charges with their ground state (28 atoms, 12 k-points, further k-points of its own for the field's response): 69 s on 16 vCPUs (AMD EPYC).", "phono3py and FourPhonon, phonon Boltzmann transport with three-phonon scattering and randomly sampled four-phonon processes, after a fit of force constants to given forces (28 atoms, 175 three-phonon q-points): 4.0 min on 16 vCPUs (Intel Xeon).", "Together these used 6.5 vCPU-hours."]}}